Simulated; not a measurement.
{"formula": "K2NaCo(CN)6", "space_group": "P2_1/c", "property": "dielectric response", "method": {"name": "r²SCAN perturbation theory, at 0 K", "program": "dft", "known_error": "In our tests against measurements, in r²SCAN, electronic permittivities under 5, in transition metals' compounds, were typically 10% off (4 crystals), and static ones under 20 were 4% off (85, mostly measured at room temperature)."}, "notes": ["The indices and the reflectance, at normal incidence, hold well below the gap and above the vibrations, and the polarisability is by Clausius and Mossotti's relation. A single permittivity is a mean over directions, and the single index and the reflectance follow from the mean electronic permittivity. The principal indices are listed lowest first, and the birefringence is their spread.", "Tensors have x along a and y in the plane of a and b, and a Born tensor is that of the atom at its site's listed position, with a row for each direction of the field. An element's sites are numbered in the structure's order.", "The listed frequencies are harmonic, at Γ and transverse, with each degenerate set given once. Stability away from Γ wasn't calculated.", "The remaining notes are on the crystal's structure and ground state.", "The gap in r²SCAN is typically 20 to 30% too narrow, by our tests.", "r²SCAN puts the magnetic metals Cr, Fe and Co too low in energy beside many of their compounds, so this crystal's energy above the hull may be too high."], "structure": {"cell": {"a": 6.997, "b": 7.516, "c": 12.257, "beta": 123.5}, "sites": [["K", "4e", 0.2159, 0.0819, 0.7454], ["Na", "2a", 0, 0, 0], ["Co", "2d", 0.5, 0, 0.5], ["C", "4e", 0.2429, 0.1314, 0.4616], ["C", "4e", 0.324, 0.7084, 0.9511], ["C", "4e", 0.4161, 0.0282, 0.3273], ["N", "4e", 0.0803, 0.2115, 0.4351], ["N", "4e", 0.2094, 0.6653, 0.4193], ["N", "4e", 0.3616, 0.0488, 0.2198]], "relaxed_in": "r²SCAN", "starting_structure": "a measured one from the Crystallography Open Database"}, "values": {"static_permittivity": 5.39, "electronic_permittivity": 2.47, "ionic_permittivity": 2.91, "refractive_index": 1.57, "principal_refractive_indices": [1.567, 1.567, 1.583], "birefringence": 0.017, "reflectance_below_the_gap": 0.05, "electronic_polarisability_Å3_per_formula_unit": 21.1, "static_permittivity_tensor": [[4.93, 0, -0.53], [0, 4.69, 0], [-0.53, 0, 6.53]], "electronic_permittivity_tensor": [[2.49, 0, 0.02], [0, 2.45, 0], [0.02, 0, 2.48]], "born_charges_e": [{"site": "K", "mean": 1.16, "tensor": [[1.17, 0.03, 0.07], [0.08, 1.17, 0.04], [-0.04, 0.12, 1.14]]}, {"site": "Na", "mean": 1.27, "tensor": [[1.22, 0.14, -0.19], [-0.14, 1.33, 0.03], [0.19, 0.08, 1.27]]}, {"site": "Co", "mean": -0.89, "tensor": [[-0.9, -0.01, -0.02], [0, -0.88, 0.04], [-0.02, -0.02, -0.88]]}, {"site": "C1", "mean": 0.41, "tensor": [[0.62, -0.25, 0.14], [-0.27, 0.37, -0.07], [0.12, -0.05, 0.24]]}, {"site": "C2", "mean": 0.45, "tensor": [[0.42, -0.3, 0.08], [-0.26, 0.64, -0.15], [0.07, -0.17, 0.28]]}, {"site": "C3", "mean": 0.43, "tensor": [[0.28, 0.05, -0.16], [0.05, 0.24, -0.1], [-0.17, -0.07, 0.77]]}, {"site": "N1", "mean": -0.86, "tensor": [[-1.09, 0.27, -0.1], [0.28, -0.81, 0.11], [-0.12, 0.06, -0.67]]}, {"site": "N2", "mean": -0.91, "tensor": [[-0.84, -0.3, -0.13], [-0.29, -1.17, -0.24], [-0.14, -0.2, -0.71]]}, {"site": "N3", "mean": -0.87, "tensor": [[-0.71, -0.01, 0.21], [0.05, -0.66, 0.13], [0.2, 0.12, -1.24]]}], "infrared_active_frequencies_cm-1": [40, 52, 70, 79, 84, 92, 93, 95, 108, 112, 120, 122, 131, 132, 144, 148, 151, 154, 156, 180, 185, 192, 196, 200, 209, 210, 215, 434, 434, 434, 435, 440, 441, 465, 465, 466, 467, 474, 475, 587, 587, 588, 590, 593, 593, 2176, 2176, 2176, 2178, 2178, 2180], "permittivity_that_each_adds": [0.06, 0.67, 0.07, 0.0, 0.39, 0.05, 0.05, 0.37, 0.09, 0.11, 0.03, 0.0, 0.01, 0.01, 0.0, 0.17, 0.13, 0.02, 0.03, 0.18, 0.01, 0.03, 0.15, 0.13, 0.07, 0.0, 0.0, 0.01, 0.01, 0.01, 0.0, 0.01, 0.0, 0.0, 0.0, 0.0, 0.0, 0.0, 0.0, 0.0, 0.0, 0.0, 0.0, 0.0, 0.0, 0.0, 0.0, 0.0, 0.0, 0.0, 0.0], "other_optical_frequencies_cm-1": [58, 66, 71, 75, 80, 92, 101, 112, 116, 116, 123, 134, 165, 170, 170, 173, 181, 191, 346, 347, 351, 353, 355, 357, 427, 427, 427, 428, 429, 429, 506, 507, 513, 513, 516, 516, 2187, 2188, 2189, 2191, 2213, 2213], "highest_polar_longitudinal_frequency_cm-1": 2184}, "ground_state": {"method": "r²SCAN", "program": "dft", "energy_above_hull_meV_per_atom": 61, "magnetic_order": "none"}, "notes_on_the_results": {"notes": ["Of the 2.91 that the ions add to the mean permittivity, 0.67 comes from the vibration at 52 cm⁻¹ (kinetic energy 30% N, 24% C, 22% Co and 20% K), 0.39 from that at 84 cm⁻¹ (52% K, 19% N, 13% Co and 13% C) and 0.37 from that at 95 cm⁻¹ (66% K and 16% N). The polar vibrations' mean frequency, weighted by what each adds and taken over inverse squares, is 83 cm⁻¹. That leaves out those under 52 cm⁻¹, which together add only 0.06.", "The lowest optical vibration's kinetic energy is 28% N, 28% K, 22% C and 18% Co, and the highest one's 57% C and 43% N.", "The structure's symmetry forbids piezoelectricity."]}, "run_times": {"this_property": ["r²SCAN DFPT Γ-point phonons, permittivity and Born charges with their ground state (32 atoms, 24 k-points, further k-points of its own for the field's response): 2.9 min on 16 vCPUs (Intel Xeon)."]}}